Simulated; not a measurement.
{"molecule": "LuO", "what": "The cross section and rate for the ionisation of lutetium monoxide by electrons, with its polarisability, in the gas", "formula": "LuO", "about": "Each species is calculated as one molecule in vacuum, in its lowest form found. Molecules are chosen to fill series, and some have never been made.", "series": ["The ions of MO, in the gas"], "method": {"structure": "The lowest form found of the neutral, a doublet, from starts that the learned potential OrbMol-v2 proposed. It was relaxed in ωB97X-D3(BJ), in PySCF.", "cross_section": "The binary-encounter-Bethe (BEB) model of Kim and Rudd (Phys. Rev. A 50, 3954), a formula with no fitted constant, on the binding and kinetic energies of Hartree–Fock orbitals from PySCF 2.15.1. Those are in def2-TZVP. The level with the largest share (99%) of the orbital that ωB97X-D3(BJ)'s ion lacks is moved to ωB97M-V's vertical ionisation energy, as is any that lies above that, and the others keep Hartree–Fock's energies, which are often too deep. The rates depend strongly on those levels, so they're rougher than the peak. It's the total over all the ions that a collision gives, but leaves out excitation followed by autoionisation. Orbitals of like energies are listed together. Atoms beyond Ne have that basis uncontracted, and SBKJC core potentials, after Huo and Kim (Chem. Phys. Lett. 319, 576). Ionisation from those cores is left out. Lu has def2's core potential.", "on_G₀W₀'s_levels": "The same sum, on ωB97X-D3(BJ)'s orbitals in that basis, with their binding energies from PySCF's G₀W₀ (density-fitted, by analytic continuation), and with no level moved. Each estimates a band of the photoelectron spectrum, without spin–orbit coupling, though beyond about 20 eV a real band often breaks up into satellites. Levels that DFT puts deeper than 40 eV only keep DFT's energies, and are marked so. A level's make-up is Löwdin's, in the free atoms' orbitals. Each spin has levels of its own, which only roughly stand for the ion's multiplets.", "dipole_and_polarisability": "ωB97M-V without its VV10 term, in PySCF, with all electrons in x2c-TZVPPall and diffuse functions. The polarisability is the electronic part alone, from the dipole in small static fields."}, "checks_against_measurements": ["On 1 measured peak cross section of a transition metal's compound, BEB on Hartree–Fock's levels is off by 0.30 Å² (2.0%), but that is too few to judge. BEB on G₀W₀'s levels is off by 9.7%.", "The rates, and the cross sections away from the peak, aren't checked.", "On 23 measured first photoelectron bands of transition metals' compounds (mostly closed shells), G₀W₀ is off by a mean of 0.25 eV (2.6%) and at most 0.7 eV, which passes the limit of 5% that was set beforehand. Their deeper levels aren't checked.", "On 16 measured polarisabilities (of hydrides, halides, three metallocenes and OsO4), ωB97M-V is off by a mean of 0.31 Å³ (3.6%), which passes the limit of 6% that was set beforehand, as do its trends. It had no case like this one, so this counts as unchecked."], "vertical_ionisation_energy_eV": {"ωB97M-V": 6.77, "PBE0-D3(BJ)": 6.92, "r²SCAN-D4": 6.88, "B2GP-PLYP-D3(BJ)": 6.79, "CCSD(T)": 6.7}, "Hartree–Fock_orbitals_[binding_eV,kinetic_eV,electrons]": [[6.7, 15.3, 1, "moved to the ionisation energy"], [10.4, 58.3, 2], [10.6, 59.9, 2], [10.7, 78.2, 2], [23.4, 848.0, 14], [29.0, 101.5, 2], [38.4, 99.5, 4], [39.9, 88.8, 2], [73.8, 103.1, 2], [180.2, 688.9, 10], [367.7, 289.8, 6], [553.0, 230.5, 2], [556.2, 794.6, 2]], "BEB_cross_section_Å²": {"8 eV": 0.323, "10 eV": 0.813, "12 eV": 1.51, "15 eV": 2.59, "20 eV": 3.85, "30 eV": 5.23, "50 eV": 6.3, "70 eV": 6.55, "100 eV": 6.43, "200 eV": 5.41, "500 eV": 3.59, "1000 eV": 2.39}, "its_peak": {"eV": 74, "Å²": 6.55}, "BEB_rate_coefficient_for_Maxwellian_electrons_m³_per_s": {"kT = 2 eV": {"value": 9.5e-16, "with_the_methods'_highest_and_lowest_ionisation_energies": [8.7e-16, 1e-15]}, "kT = 3 eV": {"value": 4.4e-15, "with_the_methods'_highest_and_lowest_ionisation_energies": [4.1e-15, 4.5e-15]}, "kT = 5 eV": {"value": 1.8e-14, "with_the_methods'_highest_and_lowest_ionisation_energies": [1.7e-14, 1.8e-14]}, "kT = 10 eV": {"value": 6.3e-14, "with_the_methods'_highest_and_lowest_ionisation_energies": [6.1e-14, 6.3e-14]}}, "on_G₀W₀'s_levels": {"G₀W₀_levels_[binding_eV,kinetic_eV,electrons,make-up]": [[7.0, 19.9, 1, "85% Lu 6s"], [9.4, 88.3, 2, "80% O 2p"], [9.6, 69.1, 4, "79% O 2p"], [15.5, 845.1, 10, "99% Lu 4f"], [15.8, 851.5, 4, "100% Lu 4f"], [24.4, 95.0, 2, "77% O 2s"], [35.9, 98.9, 6, "96% Lu 5p"], [66.5, 107.0, 2, "99% Lu 5s", "DFT's"], [156.1, 696.6, 10, "100% Lu 4d", "DFT's"], [332.9, 287.2, 6, "100% Lu 4p", "DFT's"], [512.7, 231.0, 2, "100% Lu 4s", "DFT's"], [520.1, 793.9, 2, "100% O 1s", "DFT's"]], "BEB_cross_section_Å²": {"8 eV": 0.22, "10 eV": 0.743, "12 eV": 1.59, "15 eV": 2.66, "20 eV": 4.04, "30 eV": 5.63, "50 eV": 6.94, "70 eV": 7.31, "100 eV": 7.28, "200 eV": 6.3, "500 eV": 4.32, "1000 eV": 2.95}, "its_peak": {"eV": 81, "Å²": 7.34}, "BEB_rate_coefficient_for_Maxwellian_electrons_m³_per_s": {"kT = 2 eV": 8.8e-16, "kT = 3 eV": 4.3e-15, "kT = 5 eV": 1.8e-14, "kT = 10 eV": 6.6e-14}, "agreement": "Its first level, at 6.96 eV, is 3% above ωB97M-V's vertical ionisation energy without its spin–orbit shift. Its peak is 12% above that on Hartree–Fock's levels, and its rate at kT = 3 eV is 2% below theirs."}, "in_ωB97M-V": {"dipole_moment_D": 5.6, "mean_polarisability_Å³": 15.8}, "atoms_in_ωB97X-D3(BJ)_Å": "Lu 0.000 0.000 0.000; O -1.378 0.463 1.025", "run_times": ["ωB97X-D3(BJ) relaxations of a neutral species, with its vibrations, and its single points in four functionals and with spin–orbit coupling, and its ions at that structure, its Hartree–Fock orbitals and its dipole in small fields, in PySCF (2 atoms): 371 s on 4 vCPUs (AMD EPYC).", "ωB97X-D3(BJ) single points of a neutral and its cation, with the neutral's Hartree–Fock orbitals and G0W0 levels, in PySCF (2 atoms): 66 s on 4 vCPUs (AMD EPYC)."]}